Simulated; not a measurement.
{"series": "Capture at the (+2/+1) level of defects on a site of S in zinc-blende ZnS", "what_changes": "the atom that is put in", "about": "These values are gathered from the members' own records, and the series may have further members that aren't given here. A pair of members is compared in the methods that have both. The methods disagree on it if two put it in opposite orders, each by more than any stated margin, and it's otherwise too close to tell if one is within that margin. Signs are counted likewise. A percentage is null where the mean size is within the margin. Agreement between methods doesn't show that they're right.", "quantities": [{"quantity": "the level above the valence band, in eV", "methods_and_checks": ["DFT, in supercells of 120 to 224 sites, with the screened hybrid HSE06, r²SCAN with 1/ε∞ of exact exchange (DD-r²SCAN), the middle-range hybrid HISS and plain r²SCAN. Each has its own band edges and its own curves, along the line between the two charges' minima. A small v is a vacancy. HSE06's levels passed their lab check, missing 55 measured ones, mostly in Si, Ge and GaN, by 0.13 eV on average (10% of the gap), while HISS's and r²SCAN's failed it. HSE06's differences within a host missed by 0.14 eV, nearly their own mean size, its only three in oxides were about 0.4 eV too shallow, and no gate oxide or silicon nitride was checked."], "members": [{"member": "v_S", "note": "+1 is never the stable charge.", "HSE06": 2.04, "DD-r²SCAN": 2.3, "HISS": 2.43, "r²SCAN": 1.59}, {"member": "N_S", "note": "Its own record has further notes. In N_S(+2), N has left its site. In N_S(+1), N has left its site. It's outside the gap in r²SCAN.", "HSE06": 0.07, "DD-r²SCAN": 0.34, "HISS": 0.42, "r²SCAN": -0.35}, {"member": "P_S", "note": "+2 is never the stable charge. It's outside the gap in r²SCAN.", "HSE06": 0.04, "DD-r²SCAN": 0.27, "HISS": 0.3, "r²SCAN": -0.34}], "agreement": {"margin": 0.03, "all methods": {"on_each_member's_sign": {"agree": 1, "disagree": 2}, "on_each_pair's_order": {"agree": 2, "disagree": 0, "too_close_to_tell": 1}}, "DD-r²SCAN against HSE06": {"on_each_member's_sign": {"agree": 3, "disagree": 0}, "on_each_pair's_order": {"agree": 2, "disagree": 0, "too_close_to_tell": 1}, "mean_difference": 0.253, "mean_absolute_difference_as_percent_of_the_mean_size": 35.3, "mean_absolute_difference_in_changes_between_members_as_percent_of_their_mean_size": 2.0}, "HISS against HSE06": {"on_each_member's_sign": {"agree": 3, "disagree": 0}, "on_each_pair's_order": {"agree": 2, "disagree": 0, "too_close_to_tell": 1}, "mean_difference": 0.333, "mean_absolute_difference_as_percent_of_the_mean_size": 46.5, "mean_absolute_difference_in_changes_between_members_as_percent_of_their_mean_size": 6.5}, "r²SCAN against HSE06": {"on_each_member's_sign": {"agree": 1, "disagree": 2}, "on_each_pair's_order": {"agree": 2, "disagree": 0, "too_close_to_tell": 1}, "mean_difference": -0.417, "mean_absolute_difference_as_percent_of_the_mean_size": 58.1, "mean_absolute_difference_in_changes_between_members_as_percent_of_their_mean_size": 3.5}}}, {"quantity": "the mean of the two charges' relaxation energies, in eV", "methods_and_checks": ["DFT, in supercells of 120 to 224 sites, with the screened hybrid HSE06, r²SCAN with 1/ε∞ of exact exchange (DD-r²SCAN), the middle-range hybrid HISS and plain r²SCAN. Each has its own band edges and its own curves, along the line between the two charges' minima. A small v is a vacancy. These missed their lab check: 20 in HSE06, mostly in GaN, were too large by 0.17 eV on average (53% of their mean), as an offset and not a factor, though changes within a host were good to 28%."], "members": [{"member": "v_S", "note": "+1 is never the stable charge.", "HSE06": 1.02, "DD-r²SCAN": 1.02, "HISS": 1.0, "r²SCAN": 0.94}, {"member": "N_S", "note": "Its own record has further notes. In N_S(+2), N has left its site. In N_S(+1), N has left its site. HSE06's, DD-r²SCAN's and r²SCAN's rest on an extended curve.", "HSE06": 0.87, "DD-r²SCAN": 0.92, "HISS": 0.99}, {"member": "P_S", "note": "+2 is never the stable charge. HSE06's, DD-r²SCAN's and r²SCAN's rest on an extended curve.", "HSE06": 0.63, "DD-r²SCAN": 0.68, "HISS": 0.75}]}, {"quantity": "the classical barrier to capturing a hole, in eV, where the level is in the gap and the curves give one under 2.5", "methods_and_checks": ["DFT, in supercells of 120 to 224 sites, with the screened hybrid HSE06, r²SCAN with 1/ε∞ of exact exchange (DD-r²SCAN), the middle-range hybrid HISS and plain r²SCAN. Each has its own band edges and its own curves, along the line between the two charges' minima. A small v is a vacancy. These missed their lab check: half of 16 in HSE06 were 0.12 to 2.3 eV where the measured activation energy is under 0.09, so a high one doesn't show that the real capture is slow."], "members": [{"member": "v_S", "note": "+1 is never the stable charge. HSE06's rests on an extended curve.", "r²SCAN": 0.08}, {"member": "N_S", "note": "Its own record has further notes. In N_S(+2), N has left its site. In N_S(+1), N has left its site."}, {"member": "P_S", "note": "+2 is never the stable charge. DD-r²SCAN's rests on an extended curve.", "DD-r²SCAN": 0.05, "HISS": 0.06}]}]}